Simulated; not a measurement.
{"formula": "ZnCO3", "space_group": "R-3c", "property": "point defect", "of": {"defect": "Mg on Zn's site"}, "method": {"name": "r²SCAN supercell at one k-point, searched from several starting structures in PBEsol, corrected for its size, and set against HSE06's band edges", "program": "VASP 6.6.1, with our DFT code for the band edges and the permittivity, and pydefect 0.10.1 for the correction", "known_error": "This sort of defect wasn't checked systematically, but donors' levels deeper than 0.1 eV were 0.4 eV from measured ones on average, and anion vacancies' 0.6 eV; formation energies were 0.5 eV off for Schottky and Frenkel pairs, nearly all in halides, and a like calculation of neutral oxygen vacancies was 0.8 eV off."}, "notes": ["Charges from +2 to −2 were calculated, in a supercell of 110 atoms whose images lie 10.3 Å apart. There, at one mean-value k-point, away from Γ, VASP relaxed 14 defect structures with PBEsol, and then, with r²SCAN, the best at each charge that the defect held. A relaxation stops, often at its first step in the second functional, once it is predicted to gain under 4 meV more in the first or 8 meV in the second, and that gain is counted. One that runs out of steps may have up to 50 meV left. The size correction (after Kumagai and Oba) uses a static permittivity of 8.9 to 10.1 by axis.", "An electron that might trap itself beside it wasn't sought. Only the nearest neighbours are listed, so longer bonds may be left out. HSE06 often makes so wide a gap too narrow, by a few tenths of an eV or, in the widest, by over 2 eV, so levels may lie further from one edge or both than is given, and one just inside the true gap may be missed. The edges' error also passes into the formation energies of charged states, and of those with a shallow or localised carrier.", "The remaining notes are on the crystal's structure and ground state.", "The gap in r²SCAN is typically 20 to 30% too narrow, by our tests."], "caution": "Some of these results are doubtful; see the notes after them.", "values": {"host_band_gap_eV": 5.83, "stable_charges": [0], "transition_levels": [], "formation_energy_with_fermi_level_at_valence_band_top_eV": {"0": -0.09}, "formation_energy_with_fermi_level_in_mid_gap_eV": -0.09, "growth_for_these_energies": {"favours_the_defect": "most", "chemical_potentials_from_elements_at_0_K_eV": {"Mg": -5.37, "Zn": -2.17}, "in_equilibrium_with": ["solid MgZn₃(CO₃)₄ (structure by analogy)"]}}, "structure": {"cell": {"a": 4.65, "c": 14.959}, "sites": [["Zn", "6b", 0, 0, 0], ["C", "6a", 0, 0, 0.25], ["O", "18e", 0.2763, 0, 0.25]], "relaxed_in": "r²SCAN", "starting_structure": "a measured one from the Crystallography Open Database"}, "ground_state": {"method": "r²SCAN", "program": "our DFT code", "energy_above_hull_meV_per_atom": 0, "magnetic_order": "none"}, "notes_on_the_results": {"notes": ["Aligned by the mean electrostatic potential, HSE06's valence-band top lies 0.97 eV below r²SCAN's, and its conduction-band bottom 0.48 eV above r²SCAN's, whose gap is 4.37 eV with the supercell's settings. Unless it is said below, a deep level stays put while those edges move, so its depth changes by that edge's shift.", "At a charge of 0, it has 6 O at 2.09 Å, where Zn had 6 O at 2.11 Å. At a charge of +1 the defect has the localised hole. 31% of its orbital is on one O, with 44% in all on two more O nearby. The first O's bond to C, of 1.29 Å, shortens by 0.01 Å, and its 2 bonds to Zn, of 2.10 Å, lengthen by 0.12 Å.", "The following capture's numbers are only for information, and aren't settled, since the energy of one of its two charges isn't. At a charge of +1 the defect can capture an electron from the conduction-band bottom, which frees 5.46 eV. The atoms then move, by 2.2 amu^½ Å in mass-weighted distance, and give 0.83 eV to phonons, so the emission peaks at 4.63 eV. Of that relaxation, 0.36 eV is the correction for the cell's size, mostly for the ions' polarisation beyond it. The motion and its forces are only those within the cell. By the forces that set off that motion, the phonons' mean energy is 76 meV, and so the Huang–Rhys factor is 11. That makes the band 0.59 eV wide at half its height in the cold, and 0.62 eV at 300 K. The two states' parabolas cross 6.5 eV up, which is the classical barrier to capture without light. Any error in HSE06's gap passes into these energies.", "A hole traps itself beside it by 0.36 eV, and in the perfect crystal by 0.37 eV, so the defect hardly binds it, and the energy and levels at a charge of +1 aren't counted.", "These numbers aren't settled, and are only for information. With the Fermi level at the valence-band top, the formation energy came out at −0.46 eV at a charge of +1. A localised carrier's energy is from an orbital of the distorted cell without it, and moves with its band edge from r²SCAN to HSE06. Counted from the valence-band top, the runs put the level (+1/0) at 0.36 eV.", "O₂ is taken as no richer than at 1000 K and 1 bar, and all else is at 0 K. When neutral it costs about nothing, so it mixes freely with the host.", "The remaining notes are on the crystal's structure and ground state.", "Learned potentials relaxed some other structures of this formula and put them higher, and DFT didn't calculate them, so one may still be lower."]}, "run_times": {"this_property": ["Our DFT code, r²SCAN single point (10 atoms, 100 k-points): 6 s on 4 vCPUs (AMD EPYC).", "Our DFT code, HSE06 single point with band energies (10 atoms, 4×4×4 k-mesh, bands at 2 k-points): 12 s on 16 vCPUs (AMD EPYC).", "Our DFT code, r²SCAN single point with band energies (10 atoms, 200 k-points, bands at 4 k-points): 6 s on 4 vCPUs (AMD EPYC).", "Our DFT code, r²SCAN DFPT Γ-point phonons, permittivity and Born charges with their ground state (10 atoms, 100 k-points, further k-points of its own for the field's response): 12 s on 16 vCPUs (AMD EPYC).", "pydefect, finite-size charge corrections, 14 runs: 2 to 5 s each on 4 vCPUs (AMD EPYC), summing to 36 s.", "Its runs, timed or not, include those on the perfect crystal, and any on an element, but not those behind its hull of competing phases."]}}